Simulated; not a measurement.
{"formula": "Sc2Cu4As5", "space_group": "I4/mmm", "property": "orbital make-up of the electronic states", "method": {"name": "r²SCAN, with Löwdin's projections of the states", "program": "our DFT code", "known_error": "In our tests on 61 crystals, our DFT code and VASP agreed within 0.05 eV on a centre and 1 point on a share nine times in ten, but another choice of orbitals often changes a share by 10 to 60% of itself, and typically moves a centre by 0.1 eV, or by 0.3 for an early metal's d and 0.7 for a metal's p."}, "notes": ["Our DFT code projects the states on free atoms' orbitals, made orthogonal by Löwdin's method, and our own script averages over energy, so counts and shares are approximate.", "A shell's centre is the mean energy of the middle 80% of its filled states, over all its element's atoms, and its marks are the means around their 10% and 90% points. Its count includes its share of the bonds, so a formally empty shell has one too.", "Energies are from the Fermi level, and states are counted down to −12 eV, or −17 for Sc 3d, As 4s and As 4p. A shell may have gaps between its marks, so its centre is a mean and needn't be a level. Weight in a distant band can pull a mark far out, and the centre too.", "Densities of states are of both spins, and are converged to about 5%, except beside narrow peaks and in dips. Those at the Fermi level are averaged over about 0.1 eV, so beside a steep edge they take in its tail.", "The rest of the states lies in shells that aren't named, such as most elements' outer s, or in no orbital, as between the atoms. Most metals' empty p shells aren't projected on, so their neighbours' counts and shares take in part of that weight.", "The d shell of Sc is wide enough to take in part of the neighbours' states, so its weight in the filled states and at the Fermi level can be too high."], "values": {"filled_shells": {"Sc 3d": {"electrons_per_atom": 1.9, "centre_eV": -2.52, "lower_mark_eV": -8.1, "upper_mark_eV": -0.6}, "Cu 3d": {"electrons_per_atom": 9.7, "centre_eV": -3.12, "lower_mark_eV": -4.5, "upper_mark_eV": -1.8}, "As 4s": {"electrons_per_atom": 1.7, "centre_eV": -11.32, "lower_mark_eV": -13.2, "upper_mark_eV": -5.4}, "As 4p": {"electrons_per_atom": 3.9, "centre_eV": -3.65, "lower_mark_eV": -6.7, "upper_mark_eV": -0.8}}, "states_at_the_fermi_level_per_eV_per_atom": 0.33, "mean_states_per_eV_per_atom_in_ranges_from_the_fermi_level": {"−1.5 to 0 eV": 0.53, "−0.3 to 0 eV": 0.38, "0 to 0.3 eV": 0.2, "0 to 1.5 eV": 0.24}, "shares_at_the_fermi_level_percent": {"As 4p": 54, "Cu 3d": 20, "Sc 3d": 17, "As 4s": 3, "the rest": 6}, "states_at_the_fermi_level_per_eV_per_atom_of_its_element": {"Sc 3d": 0.3, "Cu 3d": 0.19, "As 4s": 0.022, "As 4p": 0.39}}, "structure": {"cell": {"a": 3.77, "c": 25.445}, "sites": [["Sc", "4e", 0, 0, 0.1643], ["Cu", "8g", 0, 0.5, 0.0628], ["As", "2a", 0, 0, 0], ["As", "4d", 0, 0.5, 0.25], ["As", "4e", 0, 0, 0.3746]], "relaxed_in": "r²SCAN", "starting_structure": "a calculated one, made by putting other elements into a structure from the Materials Project or the Crystallography Open Database and relaxing it with the learned potential PET-OMat"}, "ground_state": {"method": "r²SCAN", "program": "our DFT code", "energy_above_hull_meV_per_atom": 31, "magnetic_order": "none"}, "notes_on_the_results": {"notes": ["Within 1.5 eV of the Fermi level the density of states, per eV and atom and averaged over about 0.1 eV, is highest (0.76) at −1.30 eV. Within 1.5 eV of the Fermi level it is lowest (0.17) at +0.25 eV."]}, "run_times": {"this_property": ["Our DFT code, r²SCAN single point with density of states (11 atoms, 10×10×10 k-mesh, 18×18×18 k-mesh for the density of states): 36 s on 16 vCPUs (AMD EPYC)."]}}